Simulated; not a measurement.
{"formula": "In6Sn", "space_group": "R-3", "property": "optical response and colour of a metal", "method": {"name": "r²SCAN", "program": "dft", "known_error": "In our tests on 21 metals, its reflectance near 633 nm missed the measured one by 4 percentage points in the median, but by 19 to 28 in copper, TiN and AuAl₂, and in an earlier test by 38 in VN."}, "notes": ["The spectrum is that of independent particles, without local fields or spin–orbit coupling. The free electrons' damping isn't calculated, but taken as 0.1 eV. The transitions between bands are smeared by 0.1 eV, and their lifetimes, which would smooth peaks and dips, are left out.", "A reflectance is a flat surface's at normal incidence, and the colour is that of its mirror reflection in daylight. They and ε are means over polarisations. The film is free-standing and has that mean ε, and the sunlight is AM1.5G. The sphere is far smaller than the wavelength, and a value for a range is a mean over photon energy.", "The lowest plasmon is taken as the first energy at which ε₁ rises through zero with an ε₂ under 2, or under 5 if that zero is sharp. The strongest peak of energy loss can lie far higher. Over 8 eV ε₁ often grazes zero, so the plasmon can be many eV wide, and another zero could have counted. Its energy hasn't been tested against measurement.", "The remaining notes are on the crystal's structure and ground state.", "r²SCAN puts grey tin, the reference for Sn, about 0.1 eV per atom too far below white tin, the metal (against the real difference in Mehl et al., arXiv:2010.07168). So a metal's formation energy can be about 0.1 eV too high for each Sn atom, as our fit to measured intermetallics also finds, with a wide scatter. That changes its energy above the hull only where elemental Sn is a competing phase."], "caution": "The crystal's structure or ground state is in some doubt; see the notes after the results.", "values": {"unscreened_plasma_energy_of_free_electrons_eV": 8.65, "least_unscreened_plasma_energy_over_polarisations_eV": 8.1, "polarisation_of_plasmon_and_onset": "none, as they are those of the mean ε", "lowest_plasmon_eV": 11.44, "interband_onset_eV": null, "reflectance_percent": {"450 nm": 87, "550 nm": 86, "633 nm": 85, "650 nm": 85}, "permittivity_at_633_nm": {"ε1": -38, "ε2": 23}, "interband_ε2": {"0.5 eV": 127, "0.75 eV": 53, "1 eV": 38, "1.25 eV": 45, "1.5 eV": 37, "2 eV": 20, "3 eV": 5.7, "5 eV": 1.1}, "plasmonic_quality_−ε1/ε2_at_633_nm": 1.7, "colour_CIELAB": {"L*": 94, "a*": 0, "b*": -1, "C*": 1}, "sunlight_absorbed_by_an_opaque_piece_percent": 13, "daylight_through_a_10_nm_film_percent": 13, "width_of_hyperbolic_range_eV": 0.0, "absorption_of_a_small_sphere_in_water_um2_per_um3": {"400 to 700 nm": 4.7, "700 to 1350 nm": 1.5}, "mean_interband_ε2_from_800_to_2500_nm": 52}, "structure": {"cell": {"a": 14.569, "c": 3.075}, "sites": [["In", "18f", 0.0478, 0.2416, 0.958], ["Sn", "3a", 0, 0, 0]], "relaxed_in": "r²SCAN", "starting_structure": "a calculated one from the Alexandria database"}, "ground_state": {"method": "r²SCAN", "program": "dft", "energy_above_hull_meV_per_atom": 37, "magnetic_order": "none"}, "notes_on_the_results": {"notes": ["The free electrons' plasma energy is 8.65 eV (8.9 across c and 8.1 along c). With the transitions between bands, the lowest plasmon lies at 11.44 eV, where the mean ε₁ rises through zero and ε₂, with the free electrons' part, is 0.14.", "The mean ε₂ of the transitions between bands is already over 1 at 0.3 eV, the lowest energy that is looked at, so no onset is given. A clear window, in which it stays under 1 just above the plasmon, is looked for only where the plasmon lies under 5 eV.", "At 633 nm, depending on the polarisation, it reflects 87% across c and 83% along c, a contrast of 4 points.", "The absorption of a small sphere of it in water has no strong, clear peak between 0.5 and 5 eV, but rises to 98 μm² per μm³ by 5 eV. The sphere's plasmon needs ε₁ near −3.5 and a small ε₂.", "The remaining notes are on the crystal's structure and ground state.", "The crystal's relaxation moved far from the starting structure."]}, "run_times": {"this_property": ["r²SCAN single point with independent-particle optics (7 atoms, 350 k-points, 175-point k-mesh for the optics, 101 bands, k·p interpolation between the k-points): 2.0 min on 4 vCPUs (AMD EPYC)."]}}